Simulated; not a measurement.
{"formula": "LaY3Ni8", "space_group": "R3m", "property": "orbital make-up of the electronic states", "method": {"name": "r²SCAN, with Löwdin's projections of the states", "program": "our DFT code", "known_error": "In our tests on 61 crystals, our DFT code and VASP agreed within 0.05 eV on a centre and 1 point on a share nine times in ten, but another choice of orbitals often changes a share by 10 to 60% of itself, and typically moves a centre by 0.1 eV, or by 0.3 for an early metal's d and 0.7 for a metal's p."}, "notes": ["Our DFT code projects the states on free atoms' orbitals, made orthogonal by Löwdin's method, and our own script averages over energy, so counts and shares are approximate.", "A shell's centre is the mean energy of the middle 80% of its filled states, over all its element's atoms, and its marks are the means around their 10% and 90% points. Its count includes its share of the bonds, so a formally empty shell has one too.", "Energies are from the Fermi level, and states are counted down to −12 eV, or −17 for La 5d and Y 4d. A shell may have gaps between its marks, so its centre is a mean and needn't be a level. Weight in a distant band can pull a mark far out, and the centre too.", "Densities of states are of both spins, and are converged to about 5%, except beside narrow peaks and in dips. Those at the Fermi level are averaged over about 0.1 eV, so beside a steep edge they take in its tail.", "The rest of the states lies in shells that aren't named, such as most elements' outer s, or in no orbital, as between the atoms. Most metals' empty p shells aren't projected on, so their neighbours' counts and shares take in part of that weight.", "The d shells of La and Y are wide enough to take in part of the neighbours' states, so their weight in the filled states and at the Fermi level can be too high.", "The f shell of La is empty in the free atom, so its count is mixed in from other states, and its weight in the filled states and at the Fermi level depends much on the projection."], "structure": {"cell": {"a": 5.069, "c": 24.827}, "sites": [["La", "3a", 0, 0, 0], ["Y", "3a", 0, 0, 0.1257], ["Y", "3a", 0, 0, 0.5004], ["Y", "3a", 0, 0, 0.6249], ["Ni", "3a", 0, 0, 0.3123], ["Ni", "3a", 0, 0, 0.8128], ["Ni", "9b", 0.1662, 0.8338, 0.3976], ["Ni", "9b", 0.1684, 0.8316, 0.8947]], "relaxed_in": "r²SCAN", "starting_structure": "a calculated one from the Alexandria database"}, "values": {"filled_shells": {"La 5d": {"electrons_per_atom": 2.8, "centre_eV": -2.69, "lower_mark_eV": -4.7, "upper_mark_eV": -0.7}, "La 4f": {"electrons_per_atom": 0.3, "centre_eV": -1.84, "lower_mark_eV": -3.2, "upper_mark_eV": -0.4}, "Y 4d": {"electrons_per_atom": 2.3, "centre_eV": -2.62, "lower_mark_eV": -4.7, "upper_mark_eV": -0.7}, "Ni 3d": {"electrons_per_atom": 8.8, "centre_eV": -1.89, "lower_mark_eV": -3.1, "upper_mark_eV": -0.8}}, "states_at_the_fermi_level_per_eV_per_atom": 0.37, "mean_states_per_eV_per_atom_in_ranges_from_the_fermi_level": {"−1.5 to 0 eV": 1.63, "−0.3 to 0 eV": 0.76, "0 to 0.3 eV": 0.33, "0 to 1.5 eV": 0.75}, "shares_at_the_fermi_level_percent": {"Ni 3d": 52, "Y 4d": 18, "La 5d": 6, "La 4f": 1, "the rest": 22}, "states_at_the_fermi_level_per_eV_per_atom_of_its_element": {"La 5d": 0.27, "La 4f": 0.048, "Y 4d": 0.28, "Ni 3d": 0.29}}, "ground_state": {"method": "r²SCAN", "program": "our DFT code", "energy_above_hull_meV_per_atom": 16, "magnetic_order": "none"}, "notes_on_the_results": {"notes": ["Within 1.5 eV of the Fermi level the density of states, per eV and atom and averaged over about 0.1 eV, is highest (3.80) at −1.20 eV. It stays above half of that from −1.38 to −1.02 eV. Within 1.5 eV of the Fermi level it is lowest (0.31) at +0.10 eV."]}, "run_times": {"this_property": ["Our DFT code, r²SCAN single point with density of states (12 atoms, 8×8×8 k-mesh, 15×15×15 k-mesh for the density of states): 2.2 min on 16 vCPUs (Intel Xeon)."]}}